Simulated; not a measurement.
{"material": "amorphous Zr₇₆Ta₂₄ oxide", "family": "optical oxide films and glasses", "design": {"base": "Zr", "second": "Ta", "second_percent": 24, "third": null, "third_percent": 0, "fourth": null, "fourth_percent": 0}, "nominal_atomic_percent": {"O": 67.95, "Ta": 7.69, "Zr": 24.36}, "method": "One cell of this glass, which learned potentials quenched from the melt and DFT then relaxed. One cell's values scatter about the glass's. Springs kept the hot anions from pairing. So fast a quench leaves more disorder than a real glass has, and the composition may really crystallise or unmix. VASP then calculated the cells in r²SCAN+rVV10 at one k-point, without spin. A cell counts as relaxed if no force is over 0.15 eV/Å. A learned potential proposes how the ions follow a strain or a field, and directions in which it slides are pinned. That can leave one cell's modulus a fifth too high. The moduli are Voigt's averages, an upper bound. Neighbours are counted within 1.32 times the cation's usual distance to its three nearest anions, and their means are over the cations. The mean bond length averages each kind of bond's median. The formation energy is from the elements' crystals and molecules, whose runs had their own cutoff and k-meshes, with no correction. The electrons' responses are plain r²SCAN's. The spectrum is of independent electrons on a finer mesh, with the empty bands raised by HSE06's shift. Tauc's line is fitted where α is 30,000 to 200,000 per cm, and no gap is given where it ends well below the cells' lowest transitions. The index is at 633 nm, from ε∞ in a finite field, with that spectrum's dispersion.", "check_against_measurements": {"summary": "Against measurements on dense films and bulk glasses of oxides and oxynitrides, this method's mean error, and its root-mean-square error in a change, were: density 1% low and 5% (45 cases); Young's modulus 18% low and 21% (29 cases); index 1% high and 3% (34 cases); dielectric constant κ 3% low and 37% (76 cases); Tauc gap 13% low and 23% (31 cases, and 1 with no value). Over amorphous materials of all sorts, they were 1% high and 2% for 50 bond lengths, and 1% high and 13% for 53 coordination numbers. No formation energy or thermal conductivity was compared.", "properties": {"density": {"bar": "met", "least_change_taken_as_resolved": "12%"}, "Young's modulus": {"bar": "missed, with an error in a change of 21% (23% among films), against a bar of 11% and 64% for predicting no change", "least_change_taken_as_resolved": "26%"}, "refractive index": {"bar": "missed, with an error in a change of 4.1% among films, against a bar of 3.5% and 19% for predicting no change", "least_change_taken_as_resolved": "7%"}, "dielectric constant κ": {"bar": "missed, with an error in a change of 37% (45% among films), against a bar of 15% and 90% for predicting no change", "least_change_taken_as_resolved": "57%"}, "Tauc gap": {"bar": "missed, with an error in a change of 23%, against a bar of 9% and 39% for predicting no change", "least_change_taken_as_resolved": "26%"}, "mean bond length": {"bar": "missed, with an error in a change of 2.7% among films, against a bar of 2% and 22% for predicting no change", "least_change_taken_as_resolved": "4%"}, "mean coordination number": {"bar": "missed, with an error in a change of 13% (15% among films), against a bar of 10% and 69% for predicting no change", "least_change_taken_as_resolved": "17%"}}}, "known_limit": "In the comparison with measurements, five of nine films with much La or Zr had a calculated κ of 1.6 to 1.8 times the measured one, though two of LaLuO₃ had a third too little. So a rise in κ that comes from adding either may not be real.", "atoms_in_the_cell": {"O": 70, "Ta": 8, "Zr": 25}, "density_g_per_cm3": 6.143, "youngs_modulus_gpa": 122.574, "mean_coordination": 6.242, "mean_bond_length_angstrom": 2.092, "formation_energy_ev_per_atom": -3.495, "bulk_modulus_gpa": 113.577, "shear_modulus_gpa": 46.425, "failures": [], "structure_from_the_learned_potential": {"cubic_cell_side_angstrom": 10.965, "positions_angstrom": {"O": [[10.729, 2.338, 9.063], [3.462, 7.415, 3.805], [7.267, 5.909, 4.512], [0.96, 5.02, 8.395], [0.824, 3.384, 4.344], [7.133, 3.511, 6.492], [0.019, 4.539, 10.76], [4.509, 4.982, 3.745], [9.934, 0.295, 3.13], [7.837, 10.673, 4.918], [3.437, 9.859, 2.714], [4.375, 9.217, 7.984], [9.046, 2.349, 4.818], [10.879, 10.511, 5.878], [5.134, 7.199, 1.873], [4.417, 1.66, 10.492], [9.811, 10.524, 8.997], [8.463, 0.764, 7.206], [4.473, 4.372, 1.272], [5.412, 7.933, 5.478], [2.415, 3.517, 6.938], [9.503, 8.868, 2.454], [6.272, 2.655, 0.816], [10.466, 3.101, 2.167], [4.528, 3.976, 6.022], [8.385, 5.716, 6.863], [0.907, 8.278, 3.761], [0.683, 1.681, 6.545], [10.539, 6.261, 1.892], [1.835, 4.829, 1.452], [10.052, 8.259, 7.885], [7.222, 3.498, 3.363], [3.012, 6.718, 8.844], [2.874, 1.253, 8.307], [5.454, 1.894, 4.802], [3.31, 2.705, 3.69], [1.821, 10.018, 9.078], [7.202, 9.178, 7.262], [10.182, 4.087, 6.671], [8.708, 8.104, 10.765], [4.105, 10.211, 10.774], [7.106, 8.399, 3.212], [3.214, 6.069, 6.029], [0.499, 9.614, 0.635], [1.815, 5.667, 3.778], [4.91, 3.273, 8.451], [2.825, 7.138, 0.436], [6.174, 9.787, 1.484], [4.718, 1.217, 2.216], [0.526, 6.627, 6.125], [3.204, 4.343, 9.906], [2.26, 8.996, 6.157], [7.927, 6.446, 1.637], [7.871, 3.031, 8.877], [8.532, 4.158, 0.571], [9.116, 8.241, 5.156], [5.023, 10.249, 4.754], [9.35, 1.547, 0.234], [8.736, 5.621, 9.185], [9.868, 5.335, 4.041], [5.755, 0.587, 7.014], [0.061, 6.963, 9.89], [7.374, 0.866, 1.979], [6.959, 0.415, 10.159], [6.2, 4.892, 9.93], [1.461, 0.479, 3.553], [3.062, 0.729, 5.878], [1.671, 1.393, 0.165], [5.684, 7.744, 10.18], [5.656, 5.737, 7.472]], "Ta": [[1.884, 7.464, 5.164], [5.552, 9.579, 6.61], [7.285, 4.681, 8.249], [2.812, 0.458, 10.007], [4.968, 3.61, 10.509], [0.361, 4.77, 2.797], [0.535, 3.264, 7.607], [5.786, 0.568, 0.653]], "Zr": [[0.435, 9.82, 2.588], [5.255, 3.12, 2.918], [10.259, 6.28, 7.735], [10.381, 8.949, 10.031], [8.088, 10.233, 3.006], [8.313, 2.726, 1.793], [8.504, 4.386, 5.222], [8.603, 1.167, 9.214], [2.728, 4.163, 4.903], [3.46, 6.072, 2.171], [3.908, 8.269, 9.796], [4.934, 8.711, 3.374], [1.654, 10.736, 7.004], [0.041, 2.599, 0.158], [7.316, 1.504, 5.708], [3.701, 5.032, 7.869], [6.807, 7.893, 0.86], [4.367, 2.068, 6.827], [1.694, 5.737, 10.381], [5.463, 5.933, 5.405], [9.336, 5.943, 0.178], [9.135, 9.625, 6.611], [3.567, 0.555, 3.829], [10.921, 1.462, 4.574], [8.838, 7.166, 3.502]]}}, "structure_relaxed_by_dft": {"cubic_cell_side_angstrom": 10.943, "positions_angstrom": {"O": [[10.7, 2.341, 9.053], [3.472, 7.397, 3.812], [7.254, 5.893, 4.487], [0.96, 4.997, 8.387], [0.819, 3.393, 4.362], [7.11, 3.497, 6.471], [0.021, 4.532, 10.758], [4.494, 4.967, 3.748], [9.907, 0.288, 3.119], [7.799, 10.631, 4.908], [3.415, 9.834, 2.714], [4.369, 9.22, 7.957], [9.022, 2.338, 4.781], [10.863, 10.494, 5.845], [5.122, 7.183, 1.862], [4.401, 1.675, 10.476], [9.871, 10.547, 8.963], [8.443, 0.771, 7.18], [4.465, 4.371, 1.279], [5.423, 7.925, 5.47], [2.41, 3.511, 6.932], [9.5, 8.842, 2.414], [6.268, 2.655, 0.821], [10.471, 3.052, 2.194], [4.515, 3.97, 6.02], [8.347, 5.713, 6.843], [0.906, 8.254, 3.748], [0.677, 1.677, 6.532], [10.496, 6.251, 1.903], [1.832, 4.835, 1.459], [10.017, 8.249, 7.866], [7.205, 3.479, 3.373], [2.983, 6.717, 8.812], [2.856, 1.267, 8.303], [5.425, 1.896, 4.795], [3.289, 2.7, 3.676], [1.882, 9.962, 9.08], [7.203, 9.16, 7.263], [10.133, 4.078, 6.666], [8.672, 8.099, 10.725], [4.125, 10.216, 10.771], [7.104, 8.364, 3.194], [3.206, 6.064, 6.021], [0.521, 9.588, 0.611], [1.799, 5.666, 3.782], [4.942, 3.283, 8.449], [2.811, 7.137, 0.436], [6.143, 9.752, 1.496], [4.705, 1.219, 2.209], [0.53, 6.616, 6.125], [3.213, 4.347, 9.888], [2.253, 8.984, 6.15], [7.884, 6.422, 1.611], [7.858, 3.023, 8.87], [8.555, 4.119, 0.612], [9.107, 8.22, 5.113], [5.022, 10.242, 4.736], [9.318, 1.521, 0.244], [8.724, 5.592, 9.166], [9.86, 5.321, 4.046], [5.753, 0.598, 7.005], [0.051, 6.943, 9.863], [7.349, 0.844, 1.975], [6.94, 0.401, 10.137], [6.208, 4.919, 9.931], [1.454, 0.492, 3.532], [3.054, 0.718, 5.878], [1.66, 1.399, 0.19], [5.623, 7.747, 10.14], [5.647, 5.722, 7.457]], "Ta": [[1.889, 7.449, 5.156], [5.558, 9.568, 6.591], [7.26, 4.669, 8.224], [2.815, 0.477, 10.01], [4.986, 3.617, 10.5], [0.362, 4.752, 2.799], [0.522, 3.255, 7.59], [5.763, 0.559, 0.65]], "Zr": [[0.449, 9.794, 2.564], [5.24, 3.127, 2.911], [10.229, 6.263, 7.723], [10.353, 8.932, 9.992], [8.073, 10.184, 2.993], [8.323, 2.677, 1.831], [8.485, 4.376, 5.2], [8.584, 1.153, 9.189], [2.718, 4.155, 4.9], [3.458, 6.07, 2.17], [3.836, 8.286, 9.762], [4.938, 8.699, 3.36], [1.645, 10.716, 7.013], [0.027, 2.585, 0.162], [7.295, 1.495, 5.677], [3.685, 5.025, 7.861], [6.773, 7.883, 0.811], [4.36, 2.068, 6.822], [1.692, 5.726, 10.361], [5.46, 5.925, 5.392], [9.31, 5.914, 0.177], [9.117, 9.595, 6.558], [3.551, 0.559, 3.819], [10.9, 1.454, 4.556], [8.833, 7.131, 3.449]]}}, "run_times": ["melt and quench on the learned potential PET-MAD-S 1.6 (with VASP's single points, to correct its pressure), 6 runs (100 to 103 atoms): 6,383 to 8,504 s each on 4 vCPUs (AMD EPYC).", "r²SCAN+rVV10 relaxation in VASP, 6 runs (100 to 103 atoms): 340 to 821 s each on 16 vCPUs (AMD EPYC, Intel Xeon).", "r²SCAN response to a field in VASP, 4 runs (100 to 103 atoms): 1,228 to 2,630 s each on 16 vCPUs (AMD EPYC, Intel Xeon).", "r²SCAN+rVV10 force constants in VASP, 4 runs (100 to 103 atoms): 494 to 911 s each on 16 vCPUs (AMD EPYC).", "r²SCAN+rVV10 elastic constants in VASP, 6 runs (100 to 103 atoms): 821 to 1,701 s each on 16 vCPUs (AMD EPYC).", "HSE06 levels in VASP, 4 runs (100 to 103 atoms): 215 to 351 s each on 16 vCPUs (AMD EPYC, Intel Xeon).", "r²SCAN optical spectrum in VASP, 4 runs (100 to 103 atoms): 633 to 1,221 s each on 16 vCPUs (AMD EPYC, Intel Xeon)."]}